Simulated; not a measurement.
{"formula": "MgSnSe2", "space_group": "R-3m", "property": "orbital make-up of the electronic states", "method": {"name": "r²SCAN, with Löwdin's projections of the states", "program": "our DFT code", "known_error": "In our tests on 61 crystals, our DFT code and VASP agreed within 0.05 eV on a centre and 1 point on a share nine times in ten, but another choice of orbitals often changes a share by 10 to 60% of itself, and typically moves a centre by 0.1 eV, or by 0.3 for an early metal's d and 0.7 for a metal's p."}, "notes": ["Our DFT code projects the states on free atoms' orbitals, made orthogonal by Löwdin's method, and our own script averages over energy, so counts and shares are approximate.", "A shell's centre is the mean energy of the middle 80% of its filled states, over all its element's atoms, and its marks are the means around their 10% and 90% points. Its count includes its share of the bonds, so a formally empty shell has one too.", "Energies are from the valence-band top, and states are counted down to −17 eV. A shell may have gaps between its marks, so its centre is a mean and needn't be a level. Weight in a distant band can pull a mark far out, and the centre too.", "The shares of the highest filled and the lowest empty state are means over any states that are degenerate with them. Those within 0.3 eV can differ, since a flatter band nearby can outweigh that state.", "The rest of the states lies in shells that aren't named, such as most elements' outer s, or in no orbital, as between the atoms. Most metals' empty p shells aren't projected on, so their neighbours' counts and shares take in part of that weight.", "These states are calculated without spin–orbit coupling, which would split Se 4p and Sn 5p."], "structure": {"cell": {"a": 4.072, "c": 20.226}, "sites": [["Mg", "3a", 0, 0, 0], ["Sn", "3b", 0, 0, 0.5], ["Se", "6c", 0, 0, 0.2594]], "relaxed_in": "r²SCAN", "starting_structure": "a calculated one from the Alexandria database"}, "values": {"filled_shells": {"Sn 5s": {"electrons_per_atom": 1.9, "centre_eV": -6.44, "lower_mark_eV": -9.2, "upper_mark_eV": -1.4}, "Sn 5p": {"electrons_per_atom": 1.6, "centre_eV": null, "lower_mark_eV": null, "upper_mark_eV": -2.8}, "Se 4p": {"electrons_per_atom": 5.0, "centre_eV": -3.65, "lower_mark_eV": -6.2, "upper_mark_eV": -1.9}}, "shares_within_0.3_eV_of_the_valence_band_top_percent": {"Se 4p": 64, "Sn 5s": 27, "Sn 5p": 3, "the rest": 5}, "shares_within_0.3_eV_of_the_conduction_band_bottom_percent": {"Sn 5p": 57, "Se 4p": 10, "the rest": 33}, "shares_of_the_highest_filled_state_percent": {"Se 4p": 67, "Sn 5s": 27, "the rest": 6}, "shares_of_the_lowest_empty_state_percent": {"Sn 5p": 60, "Se 4p": 2, "the rest": 37}}, "ground_state": {"method": "r²SCAN", "program": "our DFT code", "energy_above_hull_meV_per_atom": 89, "magnetic_order": "none"}, "notes_on_the_results": {"notes": ["Part of Sn 5p lies far down, among the s bands, which pull its lower mark down to −13.8 eV, and can pull its centre too, which comes out at −5.44 eV, so neither is given as a value.", "The remaining notes are on the crystal's structure and ground state.", "At its size, the gap in r²SCAN is typically 20 to 40% too narrow, by our tests, and can be under half the real one."]}, "run_times": {"this_property": ["Our DFT code, r²SCAN single point with density of states (4 atoms, 9×9×9 k-mesh, 16×16×16 k-mesh for the density of states): 25 s on 4 vCPUs (AMD EPYC)."]}}